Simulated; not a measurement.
{"formula": "C12H16AuNS", "space_group": "P-1", "property": "orbital make-up of the electronic states", "method": {"name": "r²SCAN+rVV10, with Löwdin's projections of the states", "program": "our DFT code", "known_error": "In our tests on 61 crystals, our DFT code and VASP agreed within 0.05 eV on a centre and 1 point on a share nine times in ten, but another choice of orbitals often changes a share by 10 to 60% of itself, and typically moves a centre by 0.1 eV, or by 0.3 for an early metal's d and 0.7 for a metal's p."}, "notes": ["Our DFT code projects the states on free atoms' orbitals, made orthogonal by Löwdin's method, and our own script averages over energy, so counts and shares are approximate.", "A shell's centre is the mean energy of the middle 80% of its filled states, over all its element's atoms, and its marks are the means around their 10% and 90% points. Its count includes its share of the bonds, so a formally empty shell has one too.", "Energies are from the valence-band top, and states are counted down to −12 eV. A shell may have gaps between its marks, so its centre is a mean and needn't be a level. Weight in a distant band can pull a mark far out, and the centre too.", "The shares of the highest filled and the lowest empty state are means over any states that are degenerate with them. Those within 0.3 eV can differ, since a flatter band nearby can outweigh that state.", "The rest of the states lies in shells that aren't named, such as most elements' outer s, or in no orbital, as between the atoms. Most metals' empty p shells aren't projected on, so their neighbours' counts and shares take in part of that weight.", "These states are calculated without spin–orbit coupling, which would split Au 5d.", "The remaining notes are on the crystal's structure and ground state.", "In a crystal of molecules, the gap in r²SCAN+rVV10 was typically 35 to 45% narrower than by G₀W₀ in our tests."], "caution": "Some of these results are doubtful; see the notes after them.", "values": {"filled_shells": {"N 2p": {"electrons_per_atom": 3.0, "centre_eV": -5.72, "lower_mark_eV": -8.8, "upper_mark_eV": -2.9}, "H 1s": {"electrons_per_atom": 0.7, "centre_eV": -5.74, "lower_mark_eV": -10.3, "upper_mark_eV": -3.1}, "Au 5d": {"electrons_per_atom": 9.5, "centre_eV": -3.23, "lower_mark_eV": -5.8, "upper_mark_eV": -2.3}, "C 2p": {"electrons_per_atom": 2.9, "centre_eV": -5.23, "lower_mark_eV": -9.3, "upper_mark_eV": -2.2}, "S 3p": {"electrons_per_atom": 4.4, "centre_eV": -2.44, "lower_mark_eV": -6.1, "upper_mark_eV": -0.2}}, "shares_within_0.3_eV_of_the_valence_band_top_percent": {"S 3p": 55, "C 2p": 35, "Au 5d": 5, "N 2p": 2, "H 1s": 1, "the rest": 3}, "shares_within_0.3_eV_of_the_conduction_band_bottom_percent": {"C 2p": 38, "N 2p": 15, "H 1s": 5, "S 3p": 4, "Au 5d": 2, "the rest": 36}, "shares_of_the_highest_filled_state_percent": {"S 3p": 56, "C 2p": 33, "Au 5d": 7, "N 2p": 1, "the rest": 3}, "shares_of_the_lowest_empty_state_percent": {"C 2p": 39, "N 2p": 14, "H 1s": 5, "S 3p": 4, "Au 5d": 2, "the rest": 36}}, "structure": {"cell": {"a": 5.335, "b": 7.363, "c": 16.533, "alpha": 88.42, "beta": 80.31, "gamma": 68.59}, "sites": [["N", "2i", 0.2365, 0.1731, 0.0618], ["H", "2i", 0.038, 0.1637, 0.7817], ["H", "2i", 0.0035, 0.2569, 0.3679], ["H", "2i", 0.0373, 0.1898, 0.2177], ["H", "2i", 0.1053, 0.8414, 0.4662], ["H", "2i", 0.1231, 0.4493, 0.3464], ["H", "2i", 0.1452, 0.3889, 0.1963], ["H", "2i", 0.2068, 0.058, 0.6363], ["H", "2i", 0.1972, 0.3354, 0.4844], ["H", "2i", 0.2391, 0.4737, 0.7248], ["H", "2i", 0.3806, 0.0932, 0.4464], ["H", "2i", 0.4378, 0.0247, 0.2868], ["H", "2i", 0.4766, -0.0303, 0.1303], ["H", "2i", 0.408, 0.3698, 0.5798], ["H", "2i", 0.4351, 0.8203, 0.8923], ["H", "2i", 0.5181, 0.2771, 0.4203], ["H", "2i", 0.4481, 0.7793, 0.7355], ["Au", "2i", 0.1913, 0.692, 0.0549], ["C", "2i", 0.0062, 0.8517, 0.3446], ["C", "2i", 0.0794, 0.224, 0.0175], ["C", "2i", 0.1009, 0.7923, 0.2624], ["C", "2i", 0.1806, 0.7951, 0.4021], ["C", "2i", 0.1889, 0.2923, 0.3562], ["C", "2i", 0.2168, 0.2316, 0.2055], ["C", "2i", 0.3296, 0.2466, 0.431], ["C", "2i", 0.369, 0.1824, 0.2778], ["C", "2i", 0.375, 0.6743, 0.2362], ["C", "2i", 0.395, 0.1289, 0.1257], ["C", "2i", 0.4526, 0.6768, 0.3765], ["C", "2i", 0.4514, 0.3828, 0.7053], ["S", "2i", 0.4743, 0.4079, 0.8661]], "relaxed_in": "r²SCAN+rVV10", "starting_structure": "a measured one from the Crystallography Open Database"}, "ground_state": {"method": "r²SCAN+rVV10", "program": "our DFT code", "energy_above_hull_meV_per_atom": 153, "magnetic_order": "none"}, "notes_on_the_results": {"notes": ["What a shell has below the lowest energy that is counted, as in the 2s bands of N, O and F, is left out, so its count can be short. That limit may run through a band here, so the marks and centres of H 1s may depend on it.", "The remaining notes are on the crystal's structure and ground state.", "Its volume ends 8% smaller than in the measured structure from which it began. The calculation leaves out thermal and zero-point expansion."]}, "run_times": {"this_property": ["Our DFT code, r²SCAN+rVV10 single point with density of states (62 atoms, 60 k-points, 352-point k-mesh for the density of states): 4.1 min on 16 vCPUs (Intel Xeon)."]}}